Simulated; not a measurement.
{"formula": "Rb2NpSe3", "space_group": "C2/m", "property": "refractive index and optical absorption", "method": {"name": "r²SCAN+rVV10 by independent particles, moved to HSE06's gap, without excitons, local fields, phonons or spin–orbit coupling", "program": "dft", "known_error": "We have no test on magnets, and in our tests on 54 other crystals with direct gaps over 1.2 eV, it missed the refractive index measured below the gap by 3% on average."}, "notes": ["In a magnet one shift for all transitions is crude, and those within an ion's own shell, which colour many such crystals, are missing. Its magnetic order, with its orbitals, has less symmetry than the given structure, and so adds to any difference between polarisations. Domains, or warmth, would average that part out. With Np, spin–orbit coupling could lower the edge by anything from almost nothing to about 1.2 eV, and no value from this spectrum is corrected for that. If p, d or f levels of Np form a band edge, spin–orbit coupling mixes them, which can brighten a weak or forbidden transition, though not one that parity forbids, and can shrink the spread between polarisations. r²SCAN+rVV10 misplaces the f levels of Np, so the transitions from or to them are unreliable.", "Spin–orbit coupling, which is left out, splits a partly filled f shell, and may change the gap and this spectrum markedly.", "The onsets share the error of HSE06's gap. We have no test on such magnets, and in our tests on four magnetic dioxides of actinides HSE06 missed the measured gap by 0.3 eV on average.", "The remaining notes are on the crystal's structure and ground state.", "A partly filled 5f shell has several states in r²SCAN, and a calculation can end in one that is up to 0.1 eV per atom above the lowest, with another gap and another ranking of the magnetic orders.", "The ground state's moments on neptunium are the spins alone, without the orbital moments that spin–orbit coupling brings. The real moments on neptunium, and their order, may be quite different, or they may vanish.", "r²SCAN puts the filled 5f levels of neptunium too high and the empty ones too low, so the real gap may be much wider than r²SCAN's.", "With spin–orbit coupling a gap in r²SCAN+rVV10 is usually too narrow, so it needn't be nearer the real one than the gap without.", "r²SCAN+rVV10 can choose the wrong magnetic order, or give one to a crystal that really has none."], "caution": "The crystal's structure or ground state is in some doubt; see the notes after the results.", "values": {"refractive_index_at_long_wavelengths": 2.22, "electronic_permittivity": 4.93, "refractive_index_at_589_nm": 2.43, "refractive_index_at_589_nm_by_polarisation": {"perpendicular to the ab plane": 2.25, "at 20° from b": 2.5, "at 20° from a": 2.53}, "birefringence_at_long_wavelengths": 0.146, "birefringence_at_589_nm": 0.281, "abbe_number": null, "onset_of_direct_absorption_at_1_per_μm_eV": 2.36, "onset_above_band_gap_eV": 0.16, "onset_of_direct_absorption_at_10_per_μm_eV": 2.81, "direct_absorption_at_589_nm_per_μm": 0, "efficiency_of_an_ideal_solar_cell_0.5_μm_thick_by_direct_absorption_percent": 14.4}, "structure": {"cell": {"a": 7.639, "b": 13.185, "c": 8.265, "beta": 108.09}, "sites": [["Rb", "2a", 0, 0, 0], ["Rb", "2d", 0, 0.5, 0.5], ["Rb", "4g", 0, 0.3495, 0], ["Np", "4h", 0, 0.1681, 0.5], ["Se", "4i", 0.1882, 0, 0.6976], ["Se", "8j", 0.2398, 0.1905, 0.2957]], "relaxed_in": "r²SCAN+rVV10", "starting_structure": "a calculated one from the Alexandria database"}, "ground_state": {"method": "r²SCAN+rVV10", "program": "dft", "energy_above_hull_meV_per_atom": 0, "magnetic_order": "antiferromagnetic"}, "notes_on_the_results": {"notes": ["Every transition is moved up by 1.10 eV, which makes the least direct gap 2.26 eV, as in HSE06. The band gap in HSE06 is 2.20 eV, and without phonons nothing is absorbed between the two.", "The transition across r²SCAN+rVV10's least direct gap is forbidden or nearly so: its Kane energy 2|p|²/m is under 0.01 eV. The first transition at that point whose mean Kane energy is 1 eV or more lies 2.49 eV higher.", "Some polarisation reaches 1 per μm at 2.34 eV, and at 2.48 eV all of them do, a spread of 0.14 eV. The first polarisation lies at 43° from b and the last at 19° from c, 87° apart.", "Up to 9 eV, the mean ε₂, smoothed by 0.1 eV, has peaks of 2.5 at 3.7 eV, 4.5 at 4.5 eV, 5.2 at 5.3 eV and 5.0 at 6.2 eV.", "The mean index rises by 0.1871 from 656 to 486 nm, for an Abbe number of 7.7, which doesn't count, since the crystal absorbs at or near those wavelengths.", "Sunlight (AM1.5G) offers 10.6 mA/cm² above the band gap of 2.20 eV, of which a film 500 nm thick on a mirror, with no reflection at its front, absorbs 8.3 by direct transitions. With only the radiative loss of a perfect absorber with that gap, a film's efficiency would be 14.4%.", "The remaining notes are on the crystal's structure and ground state.", "The ground state's band edges weren't searched for again with spin–orbit coupling, so its gap with that may be too wide."]}, "run_times": {"this_property": ["HSE06 single point with band energies, 2 runs (24 atoms, 12 k-points, bands at 6 k-points, spin-polarised): 14 to 22 min each on 32 vCPUs.", "PBEsol+U single point, 2 runs (24 atoms, 4 k-points, spin-polarised): 35 s to 1.9 min each on 4 vCPUs (Intel Xeon).", "PBEsol+U search for the lowest filling of the orbitals (24 atoms, 4 k-points, spin-polarised, light settings): 4.8 min on 4 vCPUs (Intel Xeon).", "r²SCAN+rVV10 single point with independent-particle optics, 2 runs (24 atoms, 64 k-points, spin-polarised): 13 min (1 k-point for the optics, 87 empty bands) and 79 min (184 empty bands, k·p interpolation between the k-points) on 32 vCPUs (Intel Xeon).", "r²SCAN+rVV10 single point with independent-particle optics, with its SCF unconverged (24 atoms, 64 k-points, 1 k-point for the optics, 87 empty bands, spin-polarised): 9.7 min on 16 vCPUs (Intel Xeon).", "Together these used 72 vCPU-hours."]}}